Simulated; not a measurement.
{"formula": "Cs3OAt", "space_group": "P6_3/mmc", "property": "band gap under pressure", "method": {"name": "r²SCAN+rVV10, from cells of slightly less and more volume with the shape and atoms relaxed, at 0 K", "program": "dft", "known_error": "In our tests of r²SCAN on nine mostly stiff crystals without moments, the gap's dE/d ln V was on average 1.0 eV from the measured one and its dE/dP 7 meV per GPa, though a soft crystal's error per GPa can be many times that."}, "notes": ["The slopes leave out spin–orbit coupling, which can change them.", "The remaining notes are on the crystal's structure and ground state.", "Rough estimates, from structures that learned potentials relaxed, put some other structures of this formula higher, and DFT didn't calculate them.", "Nearly all the compounds of At from which the hull is built are copies of like elements' compounds, so a missing competing phase is likelier than usual.", "Spin–orbit coupling, left out unless a result names it, is strong in At. In our r²SCAN tests it raised four astatides' formation energies by 0.2 eV per At atom, lowered KAtF₄'s by as much, and narrowed the astatides' gaps by up to 0.9 eV.", "The gap in r²SCAN+rVV10 is typically 20 to 30% too narrow, by our tests."], "structure": {"cell": {"a": 8.099, "c": 7.098}, "sites": [["Cs", "6h", 0.8449, 0.6898, 0.25], ["O", "2a", 0, 0, 0], ["At", "2c", "1/3", "2/3", 0.25]], "relaxed_in": "r²SCAN+rVV10", "starting_structure": "a guess, made by putting other elements into another crystal's structure, with its cell estimated from like compounds, by learned potentials and a fit to DFT's volumes"}, "values": {"gap_slope_with_pressure_meV_per_GPa": 214, "gap_slope_with_log_volume_eV": -2.52, "least_direct_gap_slope_with_log_volume_eV": -2.52, "hydrostatic_bulk_modulus_GPa": 11.8}, "ground_state": {"method": "r²SCAN+rVV10", "program": "dft", "energy_above_hull_meV_per_atom": 0, "band_gap_eV": 1.83, "band_gap_with_spin_orbit_eV": 1.82, "magnetic_order": "none"}, "notes_on_the_results": {"notes": ["With 2% less and more volume (steps of 0.02 in ln V), and the shape and atoms relaxed, the pressure changes by +0.25 and −0.22 GPa, which is a bulk modulus of 11.8 GPa. Each 1% of volume changes a by 0.37% and c by 0.27%.", "The r²SCAN+rVV10 gap changes by +53 meV when squeezed and by −48 meV when stretched, so dE/d ln V is −2.52 eV and dE/dP is 213.7 meV per GPa.", "The gap stays direct, so the least direct gap has nearly the same slope."]}, "run_times": {"this_property": ["r²SCAN+rVV10 relaxation in a fixed cell, 5 runs (10 atoms, 150 k-points): from 16 s (1 step) to 48 s (3 steps) on 16 vCPUs, summing to 2.2 min.", "r²SCAN+rVV10 single point with band energies, 3 runs (10 atoms, 36 k-points, bands at 18 k-points): 36 to 46 s each on 4 vCPUs (Intel Xeon), summing to 2.1 min.", "Together these used 43 vCPU-minutes."]}}